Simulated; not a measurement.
{"formula": "Sr2MgPt4In3", "space_group": "P-4m2", "property": "Bader charges", "method": {"name": "r²SCAN, with Bader's analysis of the density", "program": "our DFT code", "known_error": "In our tests on over 100 crystals, our DFT code's and VASP's mean charges of an element differed by 0.01 e in the median, and by about 0.3 e at most, in perchlorates, where our DFT code's match a calculation with all the electrons."}, "notes": ["Sites are numbered by element in the order of the structure's list, and are given only where an element's atoms differ by 0.05 e or more.", "A Bader charge is not an oxidation state: in a salt it's usually smaller, and in an alloy it also counts how the atoms share the space.", "Our own script averages the atoms' charges, and gives any maximum of the density on a bond between two like atoms of a non-metal or metalloid to those atoms.", "Electrons between the atoms, as in an electride, count as an atom's unless the density has a maximum there.", "The values leave out spin–orbit coupling."], "structure": {"cell": {"a": 4.631, "c": 10.77}, "sites": [["Sr", "2g", 0, 0.5, 0.2627], ["Mg", "1a", 0, 0, 0], ["Pt", "1c", 0.5, 0.5, 0.5], ["Pt", "1d", 0, 0, 0.5], ["Pt", "2g", 0, 0.5, 0.8704], ["In", "1b", 0.5, 0.5, 0], ["In", "2g", 0, 0.5, 0.6245]], "relaxed_in": "r²SCAN", "starting_structure": "a calculated one from the Alexandria database"}, "values": {"mean_charges_e": {"Sr": 1.45, "Mg": 1.52, "Pt": -1.46, "In": 0.48}, "charges_of_unlike_sites_e": {"Pt1": -1.06, "Pt2": -1.07, "Pt3": -1.86, "In1": 0.38, "In2": 0.52}, "mean_basin_volumes_Å3": {"Sr": 19.6, "Mg": 7.1, "Pt": 30.9, "In": 20.3}}, "ground_state": {"method": "r²SCAN", "program": "our DFT code", "energy_above_hull_meV_per_atom": 57, "magnetic_order": "none"}, "run_times": {"this_property": ["Our DFT code, r²SCAN single point with Bader charges (10 atoms, 384 k-points): 37 s on 4 vCPUs (AMD EPYC)."]}}